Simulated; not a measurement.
{"material": "Os(0001) on B-ended TiB₂(0001) (aluminium diboride structure)", "family": "metal films on borides", "design": {"metal": "Os(0001)", "substrate": "TiB2(0001):B"}, "interface": "Os(0001) on B-ended TiB₂(0001) (aluminium diboride structure)", "metal_structure": "hcp", "model": "A clean film on a clean face, at 0 K. It is strained to a common cell with at least six of its atoms to a layer, and never to a smaller one or a multiple of that, even where the two lattices match, so it usually meets the face at many different sites. The work of adhesion is the work to part them, or twice the metal's surface energy if that is less. The contact angle follows from it by the Young–Dupré equation.", "method": "r²SCAN+rVV10 with PAW at 450 eV, in the DFT code. The learned potential PET-MAD searched for the face's reconstruction and the film's placing, and DFT relaxed the lowest that it found, with the ceramic's lower half held and the film's outer layers rigid. There is no dipole correction. Each material's crystal and surface energy, and an insulator's band edges, were calculated once beforehand, and aren't among this design's timed runs.", "check_against_measurements": {"summary": "The work of adhesion was compared with published wetting, mostly read at second hand (Samsonov 1973, Passerone 2006 and 2007, and others). Nearly all is of liquid drops, whose works were divided by 0.78, the median ratio of the liquids' measured tensions to the calculated surface energies. On 18 pairs, changes were 1.21 J/m² off, against 1.36 for predicting none. All 18 were calculated to wet fully, though 13 were measured at over 90°, perhaps on oxidised faces. Each value is then twice the metal's surface energy, whatever the substrate. With one disputed pair, Cu on TiB₂, the method is no better than predicting no change. The height is unchecked. Those pairs are all on TiB₂, ZrB₂ and HfB₂, so the other borides are unchecked, as are films of Sb, Bi and compounds.", "properties": {"work of adhesion": {"bar": "missed, with an error in a change of 1.21 J/m² where at most 0.45 was allowed, and 55% of signs right where 80% were needed", "least_change_taken_as_resolved": "1.3 J/m²"}}}, "work_of_adhesion_J_per_m2": 5.06, "work_to_part_J_per_m2": 5.06, "work_to_part_before_sides_relax_J_per_m2": 5.67, "work_to_part_by_PET_MAD_J_per_m2": 4.02, "given_back_as_sides_relax_J_per_m2": {"film": 0.42, "ceramic": 0.2}, "contact_angle_degrees": 67, "metal_surface_energy_J_per_m2": 3.64, "ceramic_surface_energy_mean_of_both_faces_J_per_m2": 4.68, "first_layer_above_highest_ceramic_atom_angstrom": 1.98, "first_layer_to_nearest_ceramic_atom": {"Os–Ti": {"least_angstrom": 3.14, "mean_angstrom": 3.8, "film_atoms": 9, "film_atoms_near_the_least": 1, "near_means_within_angstrom": 0.35}, "Os–B": {"least_angstrom": 2.17, "mean_angstrom": 2.27, "film_atoms": 9, "film_atoms_near_the_least": 9, "near_means_within_angstrom": 0.35}}, "in_the_top_angstrom_of_a_cell_of_the_bare_face": "2 B", "area_angstrom2": 55.4, "film_principal_strains": [-0.0237, -0.0237], "angle_as_laid_between_film_shortest_in_plane_bond_and_face_shortest_repeat_degrees": 19.1, "k_mesh": [4, 4, 1], "structure_relaxed_by_PET_MAD": {"cell_angstrom": [[-7.556, 2.618, 0.0], [1.511, -7.853, 0.0], [0.0, 0.0, 27.568]], "elements": ["Ti", "Ti", "Ti", "Ti", "Ti", "Ti", "Ti", "B", "B", "B", "B", "B", "B", "B", "B", "B", "B", "B", "B", "B", "B", "Ti", "Ti", "Ti", "Ti", "Ti", "Ti", "Ti", "B", "B", "B", "B", "B", "B", "B", "B", "B", "B", "B", "B", "B", "B", "Ti", "Ti", "Ti", "Ti", "Ti", "Ti", "Ti", "B", "B", "B", "B", "B", "B", "B", "B", "B", "B", "B", "B", "B", "B", "Os", "Os", "Os", "Os", "Os", "Os", "Os", "Os", "Os", "Os", "Os", "Os", "Os", "Os", "Os", "Os", "Os", "Os", "Os", "Os", "Os", "Os", "Os", "Os", "Os", "Os", "Os", "Os", "Os", "Os", "Os", "Os", "Os", "Os", "Os", "Os"], "positions_angstrom": [[-3.022, -5.235, 5.5], [-4.534, -2.617, 5.5], [-6.045, 0.0, 5.5], [0.0, -5.235, 5.5], [-1.511, -2.617, 5.5], [-3.022, 0.0, 5.5], [-6.045, -5.235, 5.5], [-3.022, -3.49, 7.03], [-4.534, -0.872, 7.03], [-6.045, 1.745, 7.03], [0.0, -3.49, 7.03], [-1.511, -0.872, 7.03], [-1.511, -6.108, 7.03], [-6.045, -3.49, 7.03], [-1.511, -4.363, 7.03], [-3.022, -1.745, 7.03], [-4.534, 0.873, 7.03], [-6.045, -1.745, 7.03], [0.0, -1.745, 7.03], [0.0, -6.98, 7.03], [-4.534, -4.363, 7.03], [-3.022, -5.235, 8.648], [-4.534, -2.618, 8.648], [-6.045, -0.0, 8.648], [-0.0, -5.235, 8.648], [-1.511, -2.618, 8.648], [-3.022, -0.0, 8.648], [0.0, 0.0, 8.648], [-3.023, -3.487, 10.259], [-4.535, -0.876, 10.26], [-6.044, 1.745, 10.263], [0.002, -3.49, 10.264], [-1.51, -0.873, 10.263], [-1.51, -6.108, 10.249], [-6.04, -3.49, 10.26], [-1.511, -4.362, 10.261], [-3.025, -1.744, 10.259], [-4.532, 0.873, 10.261], [-6.042, -1.747, 10.26], [0.001, -1.745, 10.248], [0.001, -6.979, 10.261], [-4.531, -4.359, 10.259], [-3.021, -5.236, 11.865], [-4.532, -2.617, 11.906], [-6.041, 0.002, 11.868], [0.002, -5.233, 11.866], [-1.51, -2.618, 11.867], [-3.018, -0.0, 11.866], [0.002, 0.001, 11.866], [-2.998, -3.509, 13.465], [-4.527, -0.846, 13.465], [-6.064, 1.72, 13.523], [-0.009, -3.46, 13.522], [-1.474, -0.878, 13.528], [-1.508, -6.109, 13.344], [-6.068, -3.502, 13.464], [-1.503, -4.394, 13.507], [-2.992, -1.736, 13.472], [-4.508, 0.891, 13.505], [-6.066, -1.728, 13.472], [0.003, -1.746, 13.34], [-0.024, -6.971, 13.501], [-4.535, -4.393, 13.468], [-5.523, -9.584, 15.581], [-6.575, -4.334, 15.582], [-3.024, -10.473, 14.949], [-6.047, -6.982, 15.521], [-4.056, -5.226, 15.582], [-8.079, -8.763, 15.584], [-3.49, -7.852, 15.584], [-9.071, -3.493, 15.533], [-8.566, -6.138, 15.583], [-7.558, -3.204, 17.701], [-7.055, -5.826, 17.711], [-5.034, -4.053, 17.706], [-6.546, -8.431, 17.711], [-4.545, -6.688, 17.711], [-10.075, -2.324, 17.701], [-4.021, -9.324, 17.706], [-9.58, -4.946, 17.703], [-9.092, -7.567, 17.707], [-5.545, -9.599, 19.912], [-6.553, -4.364, 19.912], [-3.026, -10.472, 19.912], [-6.049, -6.982, 19.912], [-4.034, -5.236, 19.912], [-8.064, -8.727, 19.912], [-3.53, -7.854, 19.912], [-9.072, -3.492, 19.912], [-8.568, -6.109, 19.912], [-7.56, -3.201, 22.068], [-7.056, -5.818, 22.068], [-5.042, -4.073, 22.068], [-6.553, -8.436, 22.068], [-4.538, -6.691, 22.068], [-10.079, -2.328, 22.068], [-4.034, -9.308, 22.068], [-9.575, -4.946, 22.068], [-9.072, -7.563, 22.068]]}, "structure_relaxed_by_DFT": {"cell_angstrom": [[-7.556, 2.618, 0.0], [1.511, -7.853, 0.0], [0.0, 0.0, 27.568]], "elements": ["Ti", "Ti", "Ti", "Ti", "Ti", "Ti", "Ti", "B", "B", "B", "B", "B", "B", "B", "B", "B", "B", "B", "B", "B", "B", "Ti", "Ti", "Ti", "Ti", "Ti", "Ti", "Ti", "B", "B", "B", "B", "B", "B", "B", "B", "B", "B", "B", "B", "B", "B", "Ti", "Ti", "Ti", "Ti", "Ti", "Ti", "Ti", "B", "B", "B", "B", "B", "B", "B", "B", "B", "B", "B", "B", "B", "B", "Os", "Os", "Os", "Os", "Os", "Os", "Os", "Os", "Os", "Os", "Os", "Os", "Os", "Os", "Os", "Os", "Os", "Os", "Os", "Os", "Os", "Os", "Os", "Os", "Os", "Os", "Os", "Os", "Os", "Os", "Os", "Os", "Os", "Os", "Os", "Os"], "positions_angstrom": [[-3.022, -5.235, 5.5], [-4.534, -2.617, 5.5], [-6.045, 0.0, 5.5], [0.0, -5.235, 5.5], [-1.511, -2.617, 5.5], [-3.022, 0.0, 5.5], [-6.045, -5.235, 5.5], [-3.022, -3.49, 7.03], [-4.534, -0.872, 7.03], [-6.045, 1.745, 7.03], [0.0, -3.49, 7.03], [-1.511, -0.872, 7.03], [-1.511, -6.108, 7.03], [-6.045, -3.49, 7.03], [-1.511, -4.363, 7.03], [-3.022, -1.745, 7.03], [-4.534, 0.873, 7.03], [-6.045, -1.745, 7.03], [0.0, -1.745, 7.03], [0.0, -6.98, 7.03], [-4.534, -4.363, 7.03], [-3.022, -5.235, 8.648], [-4.534, -2.618, 8.648], [-6.045, 0.0, 8.648], [0.0, -5.235, 8.648], [-1.511, -2.618, 8.648], [-3.022, 0.0, 8.648], [0.0, 0.0, 8.648], [-3.024, -3.486, 10.252], [-4.536, -0.876, 10.252], [-6.047, 1.746, 10.257], [0.002, -3.489, 10.256], [-1.511, -0.874, 10.257], [-1.511, -6.108, 10.245], [-6.042, -3.491, 10.252], [-1.513, -4.364, 10.256], [-3.027, -1.745, 10.252], [-4.532, 0.872, 10.256], [-6.043, -1.749, 10.252], [0.0, -1.745, 10.244], [0.0, -6.979, 10.257], [-4.532, -4.359, 10.252], [-3.024, -5.227, 11.854], [-4.534, -2.618, 11.879], [-6.043, -0.007, 11.854], [0.007, -5.238, 11.854], [-1.519, -2.616, 11.853], [-3.029, -0.005, 11.855], [0.004, 0.005, 11.853], [-3.012, -3.516, 13.452], [-4.517, -0.851, 13.454], [-6.066, 1.723, 13.496], [-0.01, -3.461, 13.498], [-1.481, -0.88, 13.5], [-1.512, -6.107, 13.316], [-6.073, -3.487, 13.453], [-1.5, -4.391, 13.493], [-2.997, -1.748, 13.455], [-4.515, 0.898, 13.496], [-6.057, -1.722, 13.457], [0.0, -1.746, 13.31], [-0.031, -6.976, 13.494], [-4.549, -4.385, 13.455], [-5.537, -9.577, 15.551], [-6.581, -4.344, 15.548], [-3.027, -10.473, 15.018], [-6.05, -6.983, 15.477], [-4.059, -5.242, 15.551], [-8.068, -8.764, 15.548], [-3.499, -7.842, 15.547], [-9.073, -3.493, 15.499], [-8.552, -6.132, 15.55], [-7.549, -3.211, 17.67], [-7.056, -5.824, 17.672], [-5.032, -4.065, 17.672], [-6.551, -8.436, 17.672], [-4.541, -6.692, 17.672], [-10.078, -2.317, 17.67], [-4.031, -9.324, 17.674], [-9.589, -4.954, 17.669], [-9.086, -7.561, 17.672], [-5.546, -9.602, 19.838], [-6.553, -4.366, 19.838], [-3.027, -10.474, 19.838], [-6.05, -6.984, 19.838], [-4.035, -5.239, 19.838], [-8.065, -8.729, 19.838], [-3.531, -7.856, 19.838], [-9.072, -3.494, 19.838], [-8.568, -6.112, 19.838], [-7.561, -3.203, 21.994], [-7.057, -5.821, 21.994], [-5.042, -4.076, 21.994], [-6.553, -8.438, 21.994], [-4.538, -6.693, 21.994], [-10.08, -2.33, 21.994], [-4.035, -9.311, 21.994], [-9.576, -4.948, 21.994], [-9.072, -7.566, 21.994]]}, "run_times": ["search of a film's placings with PET-MAD (99 atoms): 69 s on 16 vCPUs (AMD EPYC).", "r²SCAN+rVV10 relaxation of a slab, 5 runs (36 to 99 atoms): 20 to 257 s each on 16 vCPUs (AMD EPYC, Intel Xeon)."]}